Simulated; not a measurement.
{"formula": "Rb3LaBi2Te6", "space_group": "C2/m", "property": "electric field gradients and quadrupole couplings", "method": {"name": "r²SCAN+rVV10", "program": "dft", "known_error": "In our tests on 74 crystals, 83 quadrupole couplings of various elements lay typically 10% from the measured ones, and within 25% four times in five, though small ones can be far off."}, "notes": ["The gradients are for atoms at rest. Vzz is the tensor's principal value of largest size. A coupling is the size of eQVzz/h, for the isotope's tabulated quadrupole moment Q (Stone, IAEA, INDC(NDS)-0833, 2021, and for Bi arXiv:2503.19488). A site's number counts its element's sites in the structure's order. The gradients are calculated with harder PAW data than usual, which can change the gradients at elements other than Bi by about a tenth.", "Spin–orbit coupling is left out, which can move the gradients at and beside Bi and Te. In our tests it moved some heavy elements' by next to nothing, and Bi's in Bi₂Se₃ by over half.", "The remaining notes are on the crystal's structure and ground state.", "Without spin–orbit coupling, the gap in r²SCAN+rVV10 of a compound of Pb, Bi or Po can be far wider than the real one, as it is in PbTe and Bi₂Te₃.", "With spin–orbit coupling a gap in r²SCAN+rVV10 is usually too narrow, so it needn't be nearer the real one than the gap without."], "structure": {"cell": {"a": 7.999, "b": 13.856, "c": 8.869, "beta": 107.52}, "sites": [["Rb", "2a", 0, 0, 0], ["Rb", "4g", 0, 0.3352, 0], ["La", "2d", 0, 0.5, 0.5], ["Bi", "4h", 0, 0.167, 0.5], ["Te", "4i", 0.2278, 0, 0.7063], ["Te", "8j", 0.2397, 0.3295, 0.7072]], "relaxed_in": "r²SCAN+rVV10", "starting_structure": "a calculated one from the Alexandria database"}, "values": {"sites": {"Rb1": {"Vzz_1e21_V_per_m2": -3.41, "asymmetry": 0.09, "isotope": "87Rb", "quadrupole_coupling_size_MHz": 11.0, "highest_NQR_line_MHz": 5.52}, "Rb2": {"Vzz_1e21_V_per_m2": -3.13, "asymmetry": 0.14, "isotope": "87Rb", "quadrupole_coupling_size_MHz": 10.1, "highest_NQR_line_MHz": 5.06}, "La": {"Vzz_1e21_V_per_m2": 3.16, "asymmetry": 0.06, "isotope": "139La", "quadrupole_coupling_size_MHz": 15.7, "highest_NQR_line_MHz": 3.37}, "Bi": {"Vzz_1e21_V_per_m2": -3.56, "asymmetry": 0.01, "Vzz_axis": "at 56° to its shortest bond (to Te)", "isotope": "209Bi", "quadrupole_coupling_size_MHz": 36.3, "highest_NQR_line_MHz": 6.06}, "Te1": {"Vzz_1e21_V_per_m2": -24.1, "asymmetry": 0.21}, "Te2": {"Vzz_1e21_V_per_m2": -24.2, "asymmetry": 0.19}}}, "ground_state": {"method": "r²SCAN+rVV10", "program": "dft", "energy_above_hull_meV_per_atom": 7, "magnetic_order": "none"}, "notes_on_the_results": {"notes": ["By Löwdin's projections, Bi's p orbital along the axis of Vzz holds 0.84 electrons, and the two across it 0.81 each on average. These counts move charge from anions to cations, so they compare only between sites with like neighbours, and to about 0.03 electron. In our tests an imbalance of under 0.2 electron followed the gradient poorly."]}, "run_times": {"this_property": ["r²SCAN+rVV10 single point with electric field gradients (12 atoms, 100 k-points, 800 eV cutoff): 72 s on 16 vCPUs (Intel Xeon).", "r²SCAN+rVV10 single point (12 atoms, 100 k-points): 23 s on 16 vCPUs (Intel Xeon).", "Together these used 25 vCPU-minutes."]}}